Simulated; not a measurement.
{"formula": "MgCdTe2", "space_group": "Cm", "property": "orbital make-up of the electronic states", "method": {"name": "r²SCAN+rVV10, with Löwdin's projections of the states", "program": "our DFT code", "known_error": "In our tests on 61 crystals, our DFT code and VASP agreed within 0.05 eV on a centre and 1 point on a share nine times in ten, but another choice of orbitals often changes a share by 10 to 60% of itself, and typically moves a centre by 0.1 eV, or by 0.3 for an early metal's d and 0.7 for a metal's p."}, "notes": ["Our DFT code projects the states on free atoms' orbitals, made orthogonal by Löwdin's method, and our own script averages over energy, so counts and shares are approximate.", "A shell's centre is the mean energy of the middle 80% of its filled states, over all its element's atoms, and its marks are the means around their 10% and 90% points. Its count includes its share of the bonds, so a formally empty shell has one too.", "In our tests against measurement (in arXiv:1505.05245 and arXiv:2007.11150), r²SCAN put the d states of Zn and Cd 1.6 to 3.2 eV too high.", "Energies are from the valence-band top, and states are counted down to −17 eV. A shell may have gaps between its marks, so its centre is a mean and needn't be a level. Weight in a distant band can pull a mark far out, and the centre too.", "The shares of the highest filled and the lowest empty state are means over any states that are degenerate with them. Those within 0.3 eV can differ, since a flatter band nearby can outweigh that state.", "These states are calculated without spin–orbit coupling, which would split Te 5p.", "The remaining notes are on the crystal's structure and ground state.", "The gap in r²SCAN+rVV10 is typically 20 to 30% too narrow, by our tests.", "With spin–orbit coupling a gap in r²SCAN+rVV10 is usually too narrow, so it needn't be nearer the real one than the gap without."], "caution": "Some of these results are doubtful; see the notes after them.", "structure": {"cell": {"a": 15.197, "b": 4.586, "c": 7.92, "beta": 100.07}, "sites": [["Mg", "2a", 0, 0, 0], ["Mg", "2a", 0.2507, 0, 0.7508], ["Cd", "2a", 0.5011, 0, 0.5003], ["Cd", "2a", 0.7504, 0, 0.2471], ["Te", "2a", 0.065, 0, 0.6922], ["Te", "2a", 0.3123, 0, 0.4398], ["Te", "2a", 0.5613, 0, 0.1826], ["Te", "2a", 0.814, 0, 0.9322]], "relaxed_in": "r²SCAN+rVV10", "starting_structure": "a calculated one from the Alexandria database"}, "values": {"filled_shells": {"Cd 4d": {"electrons_per_atom": 10.0, "centre_eV": -8.0, "lower_mark_eV": -8.2, "upper_mark_eV": -7.8}, "Te 5s": {"electrons_per_atom": 1.9, "centre_eV": -10.42, "lower_mark_eV": -10.7, "upper_mark_eV": -8.3}, "Te 5p": {"electrons_per_atom": 5.2, "centre_eV": -1.69, "lower_mark_eV": -3.5, "upper_mark_eV": -0.6}}, "shares_within_0.3_eV_of_the_valence_band_top_percent": {"Te 5p": 94, "Cd 4d": 2, "the rest": 3}, "shares_within_0.3_eV_of_the_conduction_band_bottom_percent": {"Te 5s": 24, "Te 5p": 11, "the rest": 65}, "shares_of_the_highest_filled_state_percent": {"Te 5p": 95, "Cd 4d": 3, "the rest": 2}, "shares_of_the_lowest_empty_state_percent": {"Te 5s": 27, "Te 5p": 4, "the rest": 68}}, "ground_state": {"method": "r²SCAN+rVV10", "program": "our DFT code", "energy_above_hull_meV_per_atom": 2, "magnetic_order": "none"}, "notes_on_the_results": {"notes": ["The rest of the states lies in shells that aren't named, such as most elements' outer s, or in no orbital, as between the atoms. At the conduction-band bottom it is so large that the named shells are a poor description. Most metals' empty p shells aren't projected on, so their neighbours' counts and shares take in part of that weight."]}, "run_times": {"this_property": ["Our DFT code, r²SCAN+rVV10 single point with density of states (8 atoms, 144 k-points, 1,183-point k-mesh for the density of states): 43 s on 16 vCPUs (AMD EPYC)."]}}